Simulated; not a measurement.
{"reaction": "[Ir(NH₃)(H₂O)₅]⁴⁺ + e⁻ ⇌ [Ir(NH₃)(H₂O)₅]³⁺", "what": "Reduction of Ir(IV) with 1 × ammonia, at a net charge of +4, to Ir(III), with no proton", "ligand": {"name": "ammonia", "as_a_neutral_molecule": "NH₃", "SMILES_without_its_movable_protons,_and_with_its_donors_numbered": "[NH3:1]"}, "about": "An equilibrium in water at 25 °C and infinite dilution, of the sort that decides what wet etches, cleans and polishes dissolve and keep in solution. A complex here has one central atom, and is given in its lowest form found, with whatever number of bound waters that has. Ions and ligands are crossed to fill series, so many of these species would really precipitate, polymerise or react further, or form too slowly to be seen, and none of that is considered.", "series": ["Reduction of M(IV) with 1 × ammonia, at a net charge of +4, to M(III), with no proton", "Reduction of Ir(IV) with 1 × L, at a net charge of +4, to Ir(III), with no proton", "Reduction of Ir(IV) with n × ammonia, at a net charge of +4, to Ir(III), with no proton", "Reduction of Ir(IV) with 1 × ammonia, at a net charge of q, to Ir(III), with no proton"], "method": {"solvent": "There are two models of the water, both inside a continuum. The fuller one gives each solute 12 explicit outer waters, beyond any that are bound to its centre. The other has no outer waters. The continuum has no hydrogen bonds, and hydrates small or highly charged ions too weakly, so without outer waters a reaction that neutralises charge is often too favourable by many powers of ten.", "structures": "The learned potential OrbMol-v2, with a cheap continuum and corrections from DFT, searched the number of bound waters, the donors, the protons' places, the shape and the conformation. The lowest forms were then relaxed in B3LYP-D4 by PySCF, in C-PCM water with SMD's radii, with def2-SVP on H to F, def2-TZVP on heavier atoms (less the main groups' f functions), and diffuse functions on N, chalcogens and halogens. They were ranked by their free energy in ωB97M-V, the main method, less 8 kJ/mol for each bound water, which is our estimate of its gain from outer waters. The lowest was given outer waters, as were any close second and any likely form with one or two more bound waters, which may last only among outer ones. The lowest of those was then taken, by that method and the potential's vibrations, or by DFT's own where those were in doubt. It's used in every method. The model with no outer waters uses the form from which that cluster was begun, which needn't be its own lowest. Except under its clusters, a species is described below as it is with no outer waters.", "outer_waters": "The learned potential searched about 250 arrangements of the outer waters on that form, and B3LYP-D4 relaxed the whole of the likeliest cluster in which the solute keeps its protons and ligands. Its vibrations are from one-sided differences of DFT's forces, less the potential's estimate of their anharmonic error. A solute X has the chemical potential of X(H₂O)₁₂, less that of (H₂O)₁₂ at a twelfth of the liquid's concentration. One minimum so stands for the liquid's many arrangements. Bound waters may come off as it relaxes, which leaves more than 12 outer ones, and those further ones are subtracted at water's own chemical potential. The solute's conformation isn't searched again among the waters, so it may keep an inner hydrogen bond that they would really open. A free ligand, or an ion with only water's ligands, usually has the mean of two or three independent searches. Any CCSD(T) value with outer waters is ωB97M-V's, plus what CCSD(T) changes in the reaction without them, in which each proton is for this counted as H₃O⁺ less H₂O. There is none if a species has another form among the waters.", "free_energies": "All methods share the terms for nuclear motion: a rigid rotor with B3LYP-D4's unscaled harmonic vibrations, from differences of its forces, with Grimme's free-rotor entropy for modes under about 100 cm⁻¹. Small imaginary wavenumbers, which waters' nearly free turns often give, count as real. The terms include the spin's multiplicity and the symmetry number, which for a complex and its clusters is that of its donors on the nearest ideal polyhedron, halved if it's chiral and its ligand isn't. A linear complex has the whole molecule's, if that is larger. Other forms, conformers and orbital degeneracy aren't counted. Solutes are at 1 mol/L, and water is the pure liquid.", "energies": "Final energies are single points by PySCF, in the def2-TZVPD basis with density fitting, in SMD's continuum of water at 25 °C, with SMD18's radii for Br and I and at least 2 Å for each metal. Elements past Kr have def2's scalar-relativistic core potentials, and there is no other relativity, no spin–orbit coupling and no counterpoise correction. The second continuum is C-PCM, with 1.2 times the van der Waals radii (1.32 Å for H, and at least 2.4 Å for metals) and no surface tensions. The values in a vacuum are on the same structures. There most ions with two or more negative charges don't bind their last electrons, which only the basis holds in. Open shells are unrestricted. Several fillings of the centre's open shell were tried where its levels lie close.", "water": "With outer waters, a water molecule's chemical potential is the step from (H₂O)₁₂ to (H₂O)₁₃, by the means of about 16 searches of each. Without them, it's that of one molecule in the continuum, at 55.34 mol/L.", "protons": "With outer waters, the proton's chemical potential is calculated, as the step from (H₂O)₁₂ to H⁺(H₂O)₁₂. Without them it isn't calculated: its hydration free energy is −1112.5 kJ/mol, which Tissandier and colleagues derived from measurements (as given by Kelly, Cramer and Truhlar, J. Phys. Chem. B 111, 408).", "electrons": "The electron is at the standard hydrogen electrode, with H₂ gas at 1 bar calculated in the same method.", "properties": "Charges, spins and Wiberg's bond orders are of ωB97M-V's orbitals in SMD, in intrinsic atomic orbitals that are built on the free atoms' Hartree–Fock orbitals. The frontier levels are that calculation's too, where the lowest empty one is often a diffuse state, and the dipole is about the centre of mass.", "tests": "Of 464 species that were searched again with twice the starts, 13 came out over 14 kJ/mol lower with outer waters, which is 2.5 powers of ten in a constant, and 13 as much higher. The largest fall was 25 kJ/mol. Of 925 searches of outer waters on ions that had several, 1 ended over 25 kJ/mol above their middle one, or the lower of two. Such a stray is left out, but wouldn't be noticed in a complex with a ligand, which nearly always has only one. In 189 reactions with no outer waters, ωB97M-V/def2-QZVPPD was 2.9 kJ/mol from the main method on average (4.2% of their free energies' mean size). In 189 reactions with no outer waters, ωB97M-V by Psi4 was 0.9 kJ/mol from the main method on average (1.3% of their free energies' mean size).", "runs": "The runs below include those on rival forms, whose warnings needn't apply to the forms that are used."}, "results": [{"model": "with 12 outer waters", "equation": "[Ir(NH₃)(H₂O)₅]⁴⁺ + e⁻ ⇌ [Ir(NH₃)(H₂O)₅]³⁺", "known_error": "Against 76 potentials that were measured, or follow from measured constants, ωB97M-V's values with 12 outer waters were 0.20 V off on average (34% of their mean size), with a mean error of +0.12. The other methods' average misses were: PBE0-D3(BJ) 0.19, r²SCAN-D4 0.31, CCSD(T) 0.08 (on 12). Between like-charged cases that differ only in the ion or the ligand, the 104 changes were off by 35% of their measured mean size, and 96% of the 83 of 0.2 V or more had the right sign. Within one oxidation state, the 46 changes were off by 14% of their measured mean size, and 100% of the 35 of 0.2 V or more had the right sign. The check of ωB97M-V, whose marks were 0.3 V, 50% and 85%, was passed. For the 5 with this ligand, the mean error was +0.09, with a standard deviation of 0.03. Too few have this case's charges or this ion to give an error for those.", "scatter": "Independent searches of one solute's outer waters scatter by about 6 kJ/mol, which here is a standard deviation of about 0.08 in the value.", "standard potential against the hydrogen electrode, in V": {"ωB97M-V": 1.92, "PBE0-D3(BJ)": 1.66, "r²SCAN-D4": 1.26}, "agreement": "The 3 methods agree in sign, and span 0.66, or 34% of ωB97M-V's value. They share the structures and the model of the water, whose errors aren't in that spread."}, {"model": "with no outer waters", "equation": "[Ir(NH₃)(H₂O)₅]⁴⁺ + e⁻ ⇌ [Ir(NH₃)(H₂O)₅]³⁺", "known_error": "Against 76 potentials that were measured, or follow from measured constants, ωB97M-V's values with no outer waters were 0.47 V off on average (83% of their mean size), with a mean error of +0.43. The other methods' average misses were: PBE0-D3(BJ) 0.36, r²SCAN-D4 0.27, LC-ωPBE-D3(BJ) 0.44, CCSD(T) 0.29 (on 12). Between like-charged cases that differ only in the ion or the ligand, the 104 changes were off by 29% of their measured mean size, and 99% of the 83 of 0.2 V or more had the right sign. Within one oxidation state, the 46 changes were off by 18% of their measured mean size, and 100% of the 35 of 0.2 V or more had the right sign. The check of ωB97M-V, whose marks were 0.3 V, 50% and 85%, was missed. For the 5 with this ligand, the mean error was +0.44, with a standard deviation of 0.12. Too few have this case's charges or this ion to give an error for those.", "standard potential against the hydrogen electrode, in V": {"ωB97M-V": 3.31, "PBE0-D3(BJ)": 2.94, "r²SCAN-D4": 2.65, "LC-ωPBE-D3(BJ)": 2.99}, "agreement": "The 4 methods agree in sign, and span 0.66, or 20% of ωB97M-V's value. They share the structures and the model of the water, whose errors aren't in that spread.", "in_another_continuum": {"ωB97M-V in C-PCM": 4.18}}], "free_energy's_parts_kJ_per_mol, with H₂ as the reductant": {"ωB97M-V energy in a vacuum": -700.3, "ωB97M-V SMD solvation": 1515.7, "the protons' cited hydration": -1112.5, "B3LYP-D4 nuclear motion, with spin and symmetry": -22.6, "total with no outer waters": -319.6, "ωB97M-V change to the model with outer waters": 134.5, "total with 12 outer waters": -185.2}, "species": [{"species": "[Ir(NH₃)(H₂O)₅]⁴⁺", "spin": "doublet", "spins_tried": ["doublet"], "ωB97M-V_⟨S²⟩": 0.752, "coordination_number": 6, "shape": "octahedral", "opposite_each_other": ["H₂O and H₂O", "H₂O and H₂O", "H₂O and NH₃"], "bonds_to_the_centre": [{"donor": "NH₃", "B3LYP-D4_lengths_Å": [2.061], "ωB97M-V_bond_orders": [0.57]}, {"donor": "H₂O", "B3LYP-D4_lengths_Å": [1.982, 1.983, 1.984, 1.985, 2.09], "ωB97M-V_bond_orders": [0.52, 0.51, 0.51, 0.51, 0.34]}], "ωB97M-V_charges_e": {"Ir": 1.79, "NH₃": 0.45, "H₂O, on average": 0.35}, "ωB97M-V_spin_on_the_centre": 0.8, "most_positive_proton": {"on": "O", "ωB97M-V_charge_e": 0.485, "B3LYP-D4_bond_length_Å": 0.98}, "ωB97M-V_levels_eV": {"highest filled": -12.695, "lowest empty": -4.179}, "ωB97M-V_dipole_D": 2.03, "ωB97M-V_SMD_solvation_energy_kJ_per_mol": -3480.5, "B3LYP-D4_zero_point_energy_kJ_per_mol": 450.5, "symmetry_number": 4, "searched": {"relaxations by the learned potential": 396, "constitutions ranked by DFT": 8, "forms that DFT began to relax": 12}, "B3LYP-D4_harmonic_wavenumbers_cm⁻¹": "54 105 154 178 194 200 228 238 248 259 263 280 287 310 343 353 388 411 442 472 544 547 550 579 604 777 865 875 922 936 954 984 1034 1377 1559 1575 1605 1632 1637 1654 1666 3395 3494 3500 3606 3608 3610 3631 3666 3692 3695 3697 3698 3738", "B3LYP-D4_atoms_Å": "Ir 0.000 0.000 0.000; N -1.539 -1.272 -0.514; H -2.083 -0.899 -1.305; H -2.193 -1.411 0.269; H -1.187 -2.197 -0.795; O -1.189 1.574 -0.205; O 0.567 0.148 -1.894; O 1.577 1.251 0.564; O -0.500 -0.094 1.918; O 1.233 -1.539 0.225; H 2.307 1.309 -0.083; H -2.048 1.526 -0.673; H 1.090 0.936 -2.153; H -0.967 -0.870 2.291; H 0.894 -2.433 0.442; H 2.079 -1.387 0.697; H 0.143 0.247 2.574; H -0.004 -0.131 -2.639; H -0.776 2.448 -0.369; H 1.319 2.169 0.778", "its_clusters_with_outer_waters": [{"hydrogen_bonds_given_to_the_outer_waters": 12, "hydrogen_bonds_taken_from_them": 0, "ωB97M-V_charge_on_them_e": 1.31, "B3LYP-D4_bonds_to_the_centre_Å": {"NH₃": [2.068], "H₂O": [1.959, 1.985, 1.995, 2.012, 2.09]}, "ωB97M-V_chemical_potential_less_that_with_no_outer_waters_kJ_per_mol": -212.3}], "the_first_cluster's_B3LYP-D4_atoms_Å": "Ir 0.000 0.000 0.000; N -1.724 -1.044 -0.462; H -2.418 -0.426 -0.905; H -2.148 -1.457 0.381; H -1.528 -1.813 -1.112; O -1.031 1.728 0.003; O 0.263 0.260 -1.960; O 1.756 1.018 0.498; O -0.329 -0.206 1.947; O 1.058 -1.648 -0.040; H 2.529 0.737 -0.088; H -1.853 1.741 -0.596; H 0.953 0.955 -2.221; H -0.944 -0.982 2.208; H 0.600 -2.562 -0.216; H 1.878 -1.718 0.606; H 0.489 -0.159 2.567; H 0.422 -0.614 -2.513; H -0.448 2.529 -0.177; H 1.650 1.989 0.352; O 3.307 -2.103 -2.250; H 3.985 -2.363 -2.894; H 3.356 -2.774 -1.550; O 0.763 -1.842 -3.244; H 0.215 -2.574 -2.916; H 1.680 -2.039 -2.927; O 0.905 3.417 -0.432; H 1.006 4.364 -0.254; H 1.310 3.229 -1.309; O 2.982 -1.750 1.569; H 2.636 -1.230 2.337; H 3.140 -2.645 1.906; O -0.124 -3.821 -0.504; H 0.442 -4.489 -0.920; H -0.425 -4.211 0.355; O 1.231 -1.338 5.853; H 0.287 -1.355 6.079; H 1.513 -2.265 5.910; O -0.994 -4.627 1.958; H -1.660 -5.334 1.979; H -0.294 -4.922 2.564; O -1.983 -2.107 2.330; H -2.568 -2.060 3.102; H -1.638 -3.033 2.290; O 3.685 0.398 -1.169; H 4.601 0.498 -0.868; H 3.612 -0.513 -1.547; O 2.037 2.075 -2.548; H 2.832 1.605 -2.202; H 2.205 2.256 -3.486; O -3.104 1.449 -1.496; H -3.934 1.852 -1.192; H -3.001 1.729 -2.420; O 1.733 -0.220 3.462; H 2.123 0.652 3.634; H 1.550 -0.628 4.352"}, {"species": "[Ir(NH₃)(H₂O)₅]³⁺", "spin": "singlet", "spins_tried": ["singlet"], "coordination_number": 6, "shape": "octahedral", "opposite_each_other": ["H₂O and H₂O", "H₂O and H₂O", "H₂O and NH₃"], "bonds_to_the_centre": [{"donor": "NH₃", "B3LYP-D4_lengths_Å": [2.052], "ωB97M-V_bond_orders": [0.55]}, {"donor": "H₂O", "B3LYP-D4_lengths_Å": [2.064, 2.064, 2.065, 2.065, 2.105], "ωB97M-V_bond_orders": [0.39, 0.39, 0.39, 0.39, 0.31]}], "ωB97M-V_charges_e": {"Ir": 1.35, "NH₃": 0.38, "H₂O, on average": 0.25}, "most_positive_proton": {"on": "O", "ωB97M-V_charge_e": 0.458, "B3LYP-D4_bond_length_Å": 0.976}, "ωB97M-V_levels_eV": {"highest filled": -10.516, "lowest empty": 0.258}, "ωB97M-V_dipole_D": 3.76, "ωB97M-V_SMD_solvation_energy_kJ_per_mol": -1964.8, "B3LYP-D4_zero_point_energy_kJ_per_mol": 448.5, "symmetry_number": 4, "searched": {"relaxations by the learned potential": 264, "constitutions ranked by DFT": 4, "forms that DFT began to relax": 5}, "B3LYP-D4_harmonic_wavenumbers_cm⁻¹": "10 91 107 139 150 164 167 177 187 199 206 209 227 230 236 444 471 473 496 513 546 611 666 668 679 692 793 831 842 856 859 891 903 1345 1581 1586 1597 1610 1612 1616 1620 3418 3518 3520 3681 3683 3686 3689 3704 3749 3750 3753 3754 3773", "B3LYP-D4_atoms_Å": "Ir 0.000 0.000 0.000; N 1.896 -0.066 -0.781; H 2.004 -0.814 -1.477; H 2.150 0.813 -1.247; H 2.600 -0.232 -0.052; O -1.940 0.128 0.807; O 0.243 2.016 0.379; O -0.269 -1.994 -0.464; O -0.817 0.479 -1.834; O 0.793 -0.469 1.846; H -2.646 -0.084 0.170; H -2.089 -0.451 1.576; H 0.955 2.219 1.014; H -0.564 2.427 0.742; H 0.356 -2.599 -0.023; H -1.161 -2.316 -0.233; H -0.528 1.342 -2.183; H -0.627 -0.175 -2.533; H 0.613 -1.386 2.129; H 0.469 0.104 2.566", "its_clusters_with_outer_waters": [{"hydrogen_bonds_given_to_the_outer_waters": 12, "hydrogen_bonds_taken_from_them": 2, "ωB97M-V_charge_on_them_e": 0.88, "B3LYP-D4_bonds_to_the_centre_Å": {"NH₃": [2.059], "H₂O": [2.059, 2.066, 2.074, 2.081, 2.117]}, "ωB97M-V_chemical_potential_less_that_with_no_outer_waters_kJ_per_mol": -84.8}], "the_first_cluster's_B3LYP-D4_atoms_Å": "Ir 0.000 0.000 0.000; N 2.026 0.027 -0.369; H 2.347 -0.822 -0.851; H 2.263 0.814 -0.982; H 2.599 0.136 0.480; O -2.084 0.030 0.373; O 0.212 1.937 0.730; O -0.185 -1.948 -0.662; O -0.391 0.755 -1.875; O 0.363 -0.811 1.874; H -2.643 -0.161 -0.439; H -2.347 0.948 0.645; H 0.694 1.915 1.602; H -0.686 2.341 0.902; H 0.648 -2.257 -1.118; H -0.894 -2.070 -1.360; H -0.048 1.688 -1.990; H -0.050 0.190 -2.621; H -0.486 -1.153 2.282; H 0.734 -0.124 2.486; O 1.993 -2.422 -2.118; H 2.239 -3.320 -2.387; H 1.554 -2.009 -2.898; O -3.597 1.943 -3.124; H -3.115 2.637 -2.610; H -3.124 1.876 -3.968; O -3.596 -0.357 -1.768; H -3.615 0.495 -2.291; H -4.520 -0.584 -1.580; O 0.370 3.267 -1.801; H 0.710 3.201 -0.891; H 1.074 3.693 -2.353; O -2.326 2.660 0.874; H -2.444 3.173 0.031; H -2.762 3.159 1.581; O 3.910 0.582 1.963; H 4.601 1.243 1.796; H 4.362 -0.142 2.426; O 0.303 -1.009 -3.759; H -0.527 -1.520 -3.606; H 0.310 -0.770 -4.699; O -1.893 -2.216 -2.674; H -2.303 -3.079 -2.839; H -2.627 -1.589 -2.442; O -2.293 3.800 -1.575; H -1.316 3.746 -1.725; H -2.536 4.729 -1.711; O -2.053 -1.556 2.657; H -2.374 -1.115 1.841; H -2.250 -2.498 2.537; O 1.527 1.343 2.966; H 1.510 1.749 3.845; H 2.473 1.157 2.740; O 2.211 4.442 -3.415; H 2.653 5.210 -3.019; H 2.935 3.855 -3.684"}], "run_times": ["a search by a learned potential (OrbMol-v2, with a cheap continuum), with single points by B3LYP-D4 in C-PCM water in PySCF, 3 runs (3 to 23 atoms): 18 to 181 s each on 8 vCPUs (AMD EPYC).", "relaxation of the likeliest forms by B3LYP-D4 in C-PCM water, in PySCF, 3 runs (20 to 23 atoms): 477 to 1,365 s each on 8 vCPUs (AMD EPYC, Intel Xeon).", "a search by a learned potential (OrbMol-v2, with a cheap continuum), with single points and forces by B3LYP-D4 in C-PCM water in PySCF, 3 runs (20 to 23 atoms): 176 to 208 s each on 8 vCPUs (AMD EPYC).", "relaxation of the likeliest forms by B3LYP-D4 in C-PCM water, in PySCF (3 atoms): 17 s on 4 vCPUs (AMD EPYC).", "vibrations by B3LYP-D4 in C-PCM water, in PySCF, 2 runs (2 to 3 atoms): 5 to 7 s each on 4 vCPUs (AMD EPYC).", "def2-TZVPD single points in PySCF, in four functionals in SMD water, and in ωB97M-V also in C-PCM and a vacuum, 10 runs (2 to 20 atoms): 5 to 688 s each on 4 vCPUs (AMD EPYC, Intel Xeon).", "vibrations by B3LYP-D4 in C-PCM water, in PySCF, 2 runs (20 atoms): 281 to 302 s each on 16 vCPUs (AMD EPYC).", "a search of outer waters by a learned potential (OrbMol-v2, with a cheap continuum), 2 runs (56 atoms): 931 to 1,129 s each on 32 vCPUs (AMD EPYC).", "relaxation with outer waters by B3LYP-D4 in C-PCM water, in PySCF, 2 runs (56 atoms): 779 to 1,259 s each on 16 vCPUs (AMD EPYC, Intel Xeon).", "vibrations with outer waters by B3LYP-D4 in C-PCM water, in PySCF, 5 runs (56 atoms): 1,787 to 2,249 s each on 32 vCPUs (AMD EPYC, Intel Xeon).", "def2-TZVPD single points in PySCF, in three functionals in SMD water, 2 runs (56 atoms): 1,197 to 1,655 s each on 16 vCPUs (AMD EPYC).", "relaxation by B3LYP-D4 in C-PCM water, in PySCF (2 atoms): 17 s on 4 vCPUs (AMD EPYC)."]}